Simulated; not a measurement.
{"formula": "Ca(ClO2)2", "space_group": "Ccce", "property": "orbital make-up of the electronic states", "method": {"name": "r²SCAN+rVV10, with Löwdin's projections of the states", "program": "our DFT code", "known_error": "In our tests on 61 crystals, our DFT code and VASP agreed within 0.05 eV on a centre and 1 point on a share nine times in ten, but another choice of orbitals often changes a share by 10 to 60% of itself, and typically moves a centre by 0.1 eV, or by 0.3 for an early metal's d and 0.7 for a metal's p."}, "notes": ["Our DFT code projects the states on free atoms' orbitals, made orthogonal by Löwdin's method, and our own script averages over energy, so counts and shares are approximate.", "A shell's centre is the mean energy of the middle 80% of its filled states, over all its element's atoms, and its marks are the means around their 10% and 90% points. Its count includes its share of the bonds, so a formally empty shell has one too.", "What a shell has below the lowest energy that is counted, as in the 2s bands of N, O and F, is left out, so its count can be short.", "Energies are from the valence-band top, and states are counted down to −12 eV. A shell may have gaps between its marks, so its centre is a mean and needn't be a level. Weight in a distant band can pull a mark far out, and the centre too.", "The shares of the highest filled and the lowest empty state are means over any states that are degenerate with them. Those within 0.3 eV can differ, since a flatter band nearby can outweigh that state.", "The empty d shell of Ca is projected on for the shares, and not for the counts.", "The d shell of Ca is wide enough to take in part of the neighbours' states, so its weight in the filled states can be too high.", "The remaining notes are on the crystal's structure and ground state.", "The gap in r²SCAN+rVV10 is typically 20 to 30% too narrow, by our tests."], "caution": "Some of these results are doubtful; see the notes after them.", "structure": {"origin_choice": 2, "cell": {"a": 5.709, "b": 12.113, "c": 5.67}, "sites": [["Ca", "4a", 0, 0.25, 0.25], ["Cl", "8f", 0, 0.5758, 0.25], ["O", "16i", 0.1619, 0.1498, 0.5909]], "relaxed_in": "r²SCAN+rVV10", "starting_structure": "a measured one from the Crystallography Open Database"}, "values": {"filled_shells": {"Cl 3p": {"electrons_per_atom": 3.5, "centre_eV": -5.65, "lower_mark_eV": -7.9, "upper_mark_eV": -0.3}, "O 2p": {"electrons_per_atom": 4.7, "centre_eV": -3.81, "lower_mark_eV": -7.6, "upper_mark_eV": -1.1}}, "shares_within_0.3_eV_of_the_valence_band_top_percent": {"O 2p": 54, "Cl 3p": 42, "Ca 3d": 2, "the rest": 2}, "shares_within_0.3_eV_of_the_conduction_band_bottom_percent": {"Cl 3p": 31, "O 2p": 28, "Ca 3d": 2, "the rest": 40}, "shares_of_the_highest_filled_state_percent": {"O 2p": 54, "Cl 3p": 43, "Ca 3d": 1, "the rest": 2}, "shares_of_the_lowest_empty_state_percent": {"Cl 3p": 29, "O 2p": 25, "Ca 3d": 2, "the rest": 44}}, "ground_state": {"method": "r²SCAN+rVV10", "program": "our DFT code", "energy_above_hull_meV_per_atom": 232, "magnetic_order": "none"}, "notes_on_the_results": {"notes": ["The rest of the states lies in shells that aren't named, such as most elements' outer s, or in no orbital, as between the atoms. At the conduction-band bottom it is so large that the named shells are a poor description. Most metals' empty p shells aren't projected on, so their neighbours' counts and shares take in part of that weight.", "The remaining notes are on the crystal's structure and ground state.", "Its volume ends 6% smaller than in the measured structure from which it began. The calculation leaves out thermal and zero-point expansion."]}, "run_times": {"this_property": ["Our DFT code, r²SCAN+rVV10 single point with density of states, 2 runs (14 atoms, 5×5×5 k-mesh, 1,210-point k-mesh for the density of states): 16 to 19 s each on 16 vCPUs (AMD EPYC).", "Of these, the runs added for the analysis of the shells (methods run: r²SCAN+rVV10) used 5.1 vCPU-minutes.", "Of these, the runs added for the analysis of the band edges (methods run: r²SCAN+rVV10) used 4.3 vCPU-minutes.", "A calculation may also rest on runs that weren't added for it."]}}